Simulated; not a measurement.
{"formula": "Sc5PTe4", "space_group": "R-3m", "property": "electric field gradients and quadrupole couplings", "method": {"name": "r²SCAN", "program": "dft", "known_error": "In our tests on 74 crystals, 83 quadrupole couplings of various elements lay typically 10% from the measured ones, and within 25% four times in five, though small ones can be far off."}, "notes": ["The gradients are for atoms at rest. Vzz is the tensor's principal value of largest size. A coupling is the size of eQVzz/h, for the isotope's tabulated quadrupole moment Q (Stone, IAEA, INDC(NDS)-0833, 2021). A site's number counts its element's sites in the structure's order.", "Spin–orbit coupling is left out, which can move the gradients at and beside Te. In our tests it moved some heavy elements' by next to nothing, and Bi's in Bi₂Se₃ by over half."], "caution": "Some of these results are doubtful; see the notes after them.", "structure": {"cell": {"a": 4.036, "c": 51.207}, "sites": [["Sc", "3a", 0, 0, 0], ["Sc", "6c", 0, 0, 0.1917], ["Sc", "6c", 0, 0, 0.4018], ["P", "3b", 0, 0, 0.5], ["Te", "6c", 0, 0, 0.1031], ["Te", "6c", 0, 0, 0.299]], "relaxed_in": "r²SCAN", "starting_structure": "a calculated one, made by putting other elements into a structure from the Materials Project or the Crystallography Open Database and relaxing it with the learned potential PET-OMat"}, "values": {"sites": {"Sc1": {"Vzz_1e21_V_per_m2": -0.3, "asymmetry": 0.0, "Vzz_axis": "along c", "isotope": "45Sc", "quadrupole_coupling_size_MHz": 1.58, "highest_NQR_line_MHz": 0.338}, "Sc2": {"Vzz_1e21_V_per_m2": 1.0, "asymmetry": 0.0, "Vzz_axis": "along c", "isotope": "45Sc", "quadrupole_coupling_size_MHz": 5.3, "highest_NQR_line_MHz": 1.14}, "Sc3": {"Vzz_1e21_V_per_m2": -0.37, "asymmetry": 0.0, "Vzz_axis": "along c", "isotope": "45Sc", "quadrupole_coupling_size_MHz": 1.96, "highest_NQR_line_MHz": 0.421}, "P": {"Vzz_1e21_V_per_m2": -0.23, "asymmetry": 0.0}, "Te1": {"Vzz_1e21_V_per_m2": 3.86, "asymmetry": 0.0}, "Te2": {"Vzz_1e21_V_per_m2": 3.15, "asymmetry": 0.0}}}, "ground_state": {"method": "r²SCAN", "program": "dft", "energy_above_hull_meV_per_atom": 72, "magnetic_order": "none"}, "notes_on_the_results": {"notes": ["At P, Te1 and Te2, a coarser mesh of k-points may change the gradient by up to a quarter, or by 0.04 × 10²¹ V/m² where it is small."]}, "run_times": {"this_property": ["r²SCAN single point with electric field gradients, 2 runs (10 atoms): 11 s (1,024 k-points) and 16 s (1,600 k-points) on 16 vCPUs (AMD EPYC)."]}}